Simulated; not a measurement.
{"formula": "CrO2", "space_group": "P4_2/mnm", "property": "relaxed structure and ground state", "method": {"name": "PBE", "program": "VASP 6.6.1", "in_general": "The crystal is relaxed with density functional theory in VASP, a plane-wave PAW code, using PBE, a GGA functional, with spin. DFT starts from a learned potential's guess (PET-MAD or PET-OMat) where that lies near the starting structure, and from the starting structure too where the guess goes far. A few collinear magnetic orders are tried wherever a moment survives, and the relaxation keeps the starting symmetry unless such an order lowers it. All this is at 0 K, for perfectly ordered crystals, without zero-point energy, spin–orbit coupling, a Hubbard U or long-range dispersion forces. VASP gives the energies, forces and stresses, and our own optimiser moves the atoms and the cell, with the stress corrected for the finite cutoff.", "caveats": ["The ground state's runs didn't search the filling of the open d or f shell, so a state of lower energy, perhaps with a gap, may have been missed."]}, "structure": {"cell": {"a": 4.445, "c": 2.922}, "sites": [["Cr", "2a", 0, 0, 0], ["O", "4f", 0.3036, 0.3036, 0]], "relaxed_in": "PBE", "starting_structure": "a measured one from the Crystallography Open Database", "before_relaxation": {"space_group": "P4_2/mnm", "cell": {"a": 4.421, "c": 2.917}, "sites": [["Cr", "2a", 0, 0, 0], ["O", "4f", 0.301, 0.301, 0]]}}, "values": {"volume_Å3_per_atom": 9.62, "density_g_per_cm3": 4.83, "formation_energy_eV_per_atom": -1.906, "band_gap_eV": 0.0, "magnetic_order": "ferromagnetic", "net_spin_moment_μB_per_formula_unit": 2.0, "largest_atomic_spin_moment_μB": 1.75}, "measured": ["Measured at an unlisted temperature: a = 4.421 Å and c = 2.917 Å (Baur and Khan, Acta Crystallographica B, 1971; COD 9007540). The relaxed volume is 1.3% larger. In the measured cell, the relaxed fractional coordinates put every atom within 0.02 Å of its measured place."], "notes_on_the_results": {"notes": ["Relaxed CrO₂: space group P4_2/mnm, 6 atoms in the primitive cell, 9.62 Å³ per atom, 4.83 g/cm³", "Neighbours: Cr has 6 O at 1.91 Å [CrO₆ octahedron, angles 80 to 100°]. O has 3 Cr at 1.91 Å. The shortest Cr–Cr distance is 2.92 Å.", "Formation energy: −1.906 eV per atom, from antiferromagnetic bcc Cr (space group Im-3m) and O₂ molecules.", "Magnetism: ferromagnetic, with a net moment of 2.00 μB per formula unit (μ₀M = 0.808 T). The moments within atomic spheres, whose radii are about 0.4 of each atom's shortest bond and so grow with it, are Cr 1.75, O −0.07 μB.", "This is the lowest state found from 16 collinear starts. On the structure relaxed from parallel spins, rougher runs with fewer k-points give the states these energies in meV per Cr, by the share of Cr–Cr pairs that are opposed: parallel, 0; none at 2.92 Å, 1/4 at 3.47 Å and half at 4.44 Å, +31; none at 2.92 Å, half at 3.47 Å and half at 4.44 Å, +55; half at 2.92 Å, 1/4 at 3.47 Å and none at 4.44 Å, +59; all at 2.92 Å, half at 3.47 Å and half at 4.44 Å, +136. With each relaxed and with the full k-points, the best other state lies 30 meV per Cr higher. The best other state turns over less often than the simplest orders do, as with two layers up and two down, or unevenly, as with one spin in four. The lowest of those simplest orders lies at +107 meV per Cr with the full k-points. The list leaves out further states, from +114 up.", "Band gap (PBE): none, so it is a metal. Its electrons could fill whole bands, but these overlap the next by at least 1.12 eV. The density of states at the Fermi level, averaged over about 0.1 eV, is 0.20 per eV per atom. Its spin polarisation is 100%, in favour of the majority spin. It is a half-metal: the minority spin has a gap of 1.66 eV, with the Fermi level 0.95 eV above the gap's lower edge."]}, "run_times": {"this_calculation": ["VASP, PBE single point, 21 runs: from 18 s (6 atoms, 72 k-points, spin-polarised, light settings) to 3.9 min (12 atoms, 400 k-points, spin-polarised) on 16 vCPUs, summing to 22 min.", "VASP, PBE single point, 5 runs (24 atoms, spin-polarised): from 1.7 min (72 k-points, light settings) to 7.0 min (200 k-points) on 32 vCPUs (AMD EPYC), summing to 18 min.", "The learned potential PET-OMat, finite-difference Hessian to precondition DFT's relaxation, 6 runs: from 10 s (12 atoms) to 14 s (24 atoms) on 4 vCPUs (AMD EPYC), summing to 74 s.", "VASP, PBE relaxation, 4 runs (spin-polarised): from 79 s (6 atoms, 320 k-points, 3 steps) to 8.8 min (12 atoms, 192 k-points, 5 steps) on 16 vCPUs, summing to 18 min.", "VASP, PBE relaxation, 2 runs (24 atoms, spin-polarised): 6.8 min (80 k-points, 2 steps) and 8.0 min (100 k-points, 4 steps) on 32 vCPUs (AMD EPYC).", "VASP, PBE single point with band energies (6 atoms, 784 k-points, bands at 202 k-points, spin-polarised): 66 s on 16 vCPUs (Intel Xeon).", "Together these used 28 vCPU-hours."]}}